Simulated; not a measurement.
{"formula": "FeCO3", "space_group": "R-3c", "property": "the electronic and static permittivities, Born charges and optical vibrations at Γ", "method": {"name": "the dielectric response, starting from the crystal as relaxed in revPBE", "program": "our DFT code", "run_in": "revPBE", "as_run": ["Our DFT code calculated the response to a field and the vibrations at Γ by perturbation theory in revPBE, for the relaxed crystal, in its magnetic order and averaged over that order's domains."], "by_quantity": ["birefringence: revPBE, of the electrons alone, at long wavelengths; in size", "refractive index: revPBE, of the electrons alone, at long wavelengths"], "in_general": "Perturbation theory gives the electronic permittivity and, except in most magnets, the Born charges. Where it can't take the ground state's functional, another stands in. Harmonic vibrations give the ions' part. Against measurements, r²SCAN's electronic permittivity was typically 5% off (HSE06's 2%), at worst 31% high or 66% low, and the top frequency 3%. Across 120 crystals, r²SCAN's static permittivity was typically 4% off below 20, and 21% above. Our DFT code gives the electrons' response and force constants. A repeat uses VASP. Our own scripts take slopes where runs give only forces or Berry phases, impose symmetry and sum rules, find the modes, and apply Gonze and Lee's formulas.", "caveats": ["In our tests r²SCAN's ε∞ was 7% above measurement in GaAs, but 29% in Cu₂O, whose band edge has d states."]}, "notes": ["Our DFT code calculated the response to a field and the vibrations at Γ by perturbation theory in revPBE, for the relaxed crystal, in its magnetic order and averaged over that order's domains."], "caution": "Some of these results are doubtful; see the notes after them.", "values": {"electronic_permittivity": 4.71, "static_permittivity": 11.6, "refractive_index": 2.171, "birefringence": 0.414, "lowest_optical_vibration_at_Γ_in_cm⁻¹": 163, "highest_vibration_at_Γ_without_the_longitudinal_shift_in_cm⁻¹": 1325, "highest_vibration_at_Γ_with_the_longitudinal_shift_in_cm⁻¹": 1447}, "structure": {"cell": {"a": 4.762, "c": 15.821}, "sites": [["Fe", "6b", 0, 0, 0], ["C", "6a", 0, 0, 0.25], ["O", "18e", 0.2731, 0, 0.25]], "relaxed_in": "revPBE", "starting_structure": "a measured one from the Crystallography Open Database"}, "notes_on_the_results": {"notes": ["Electronic permittivity ε∞, with the ions held: 5.29 in the plane of a and b and 3.56 along c, with a mean of 4.71. Well below the gap and above the vibrations, the mean gives a refractive index of 2.171, and the birefringence is 0.414, with the lower index for a field along c. In revPBE, whose gaps are usually too narrow, the least direct gap is only 0.46 eV, so the index and the figures that follow from it may be too large. In our tests r²SCAN's ε∞ was 7% above measurement in GaAs, but 29% in Cu₂O, whose band edge has d states.", "Born charges in e, as means over directions: Fe +2.61, C +2.48 (principal values +0.20, +3.61 and +3.61), O −1.70 (principal values −2.87, −1.52 and −0.70).", "Static permittivity, with the ions free and the cell held: 12.8 in the plane of a and b and 9.29 along c, with a mean of 11.6. Of the 6.90 that the ions add to the mean, 2.18 comes from the vibration at 186 cm⁻¹ (kinetic energy 68% O and 29% Fe), 2.13 from that at 248 cm⁻¹ (72% O and 24% Fe) and 1.58 from that at 167 cm⁻¹ (50% O and 43% Fe). The polar vibrations' mean frequency, weighted by what each adds and taken over inverse squares, is 209 cm⁻¹.", "Optical vibrations at Γ, without the longitudinal shift, run from 163 to 1325 cm⁻¹, and number 27. The lowest one's kinetic energy is 83% O and 17% C, and the highest one's 74% C and 25% O. With the field that a long polar wave brings, the highest frequency in any direction is 1447 cm⁻¹."], "on_the_method": {"caveats": ["In revPBE, whose gaps are usually too narrow, the least direct gap is only 0.46 eV, so the index and the figures that follow from it may be too large."]}}, "run_times": {"this_calculation": ["Our DFT code, revPBE DFPT Γ-point phonons, permittivity and Born charges with their ground state (10 atoms, 432 k-points, 480-point k-mesh for the field's response in a reduced basis, 720-point k-mesh for the sum of the electric susceptibility, spin-polarised): 7.0 min on 16 vCPUs (AMD EPYC)."]}}